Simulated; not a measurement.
{"formula": "Sr2PdAuN", "space_group": "P4/mmm", "property": "optical response and colour of a metal", "method": {"name": "r²SCAN", "program": "dft", "known_error": "In our tests on 21 metals, its reflectance near 633 nm missed the measured one by 4 percentage points in the median, but by 19 to 28 in copper, TiN and AuAl₂, and in an earlier test by 38 in VN."}, "notes": ["The spectrum is that of independent particles, without local fields or spin–orbit coupling. The free electrons' damping isn't calculated, but taken as 0.1 eV. The transitions between bands are smeared by 0.1 eV, and their lifetimes, which would smooth peaks and dips, are left out.", "A reflectance is a flat surface's at normal incidence, and the colour is that of its mirror reflection in daylight. They and ε are means over polarisations. The film is free-standing and has that mean ε, and the sunlight is AM1.5G. The sphere is far smaller than the wavelength, and a value for a range is a mean over photon energy. The dip is the lowest clear local minimum from 390 to 750 nm, and its place is only rough.", "r²SCAN puts the filled d bands of Au too high, so any transitions from them begin too low, in a true metal by some tenths of an eV. These are the figures of the magnetic order that is given, and can change much with that order. The plasma energy and colour can be far off if the moments are false.", "The lowest plasmon is taken as the first energy at which ε₁ rises through zero with an ε₂ under 2, or under 5 if that zero is sharp. The strongest peak of energy loss can lie far higher. Over 8 eV ε₁ often grazes zero, so the plasmon can be many eV wide, and another zero could have counted. Its energy hasn't been tested against measurement."], "caution": "The crystal's structure or ground state is in some doubt; see the notes after the results.", "structure": {"cell": {"a": 5.284, "c": 3.97}, "sites": [["Sr", "2e", 0, 0.5, 0.5], ["Pd", "1a", 0, 0, 0], ["Au", "1c", 0.5, 0.5, 0], ["N", "1b", 0, 0, 0.5]], "relaxed_in": "r²SCAN", "starting_structure": "a calculated one from the Alexandria database"}, "values": {"unscreened_plasma_energy_of_free_electrons_eV": 3.24, "least_unscreened_plasma_energy_over_polarisations_eV": 2.5, "polarisation_of_plasmon_and_onset": "along c", "lowest_plasmon_eV": 9.42, "interband_onset_eV": null, "reflectance_percent": {"450 nm": 40, "550 nm": 36, "633 nm": 41, "650 nm": 42}, "permittivity_at_633_nm": {"ε1": 4.9, "ε2": 6.0}, "dip_in_reflectance": {"wavelength_nm": 510, "reflectance_percent": 34}, "interband_ε2": {"0.5 eV": 34, "0.75 eV": 13, "1 eV": 7.1, "1.25 eV": 6.0, "1.5 eV": 5.6, "2 eV": 6.1, "3 eV": 11, "5 eV": 4.0}, "colour_CIELAB": {"L*": 67, "a*": 7, "b*": -3, "C*": 7}, "sunlight_absorbed_by_an_opaque_piece_percent": 54, "daylight_through_a_10_nm_film_percent": 47, "width_of_hyperbolic_range_eV": 0.65, "absorption_of_a_small_sphere_in_water_um2_per_um3": {"400 to 700 nm": 21, "700 to 1350 nm": 8.5}, "mean_interband_ε2_from_800_to_2500_nm": 11}, "ground_state": {"method": "r²SCAN", "program": "dft", "energy_above_hull_meV_per_atom": 55, "magnetic_order": "antiferromagnetic", "kind_of_order_is_decided_in_this_method": false}, "notes_on_the_results": {"notes": ["The free electrons' plasma energy is 3.24 eV (2.5 across c and 4.4 along c). The plasmon is given for light polarised along c, where the crystal conducts best. That polarisation's ε₁ first rises through zero at 2.38 eV, but with an ε₂ of 3.5 that is too damped to count as a plasmon. With such a loss a zero counts only if its width is under a fifth of its energy, and this one's width is 0.96 eV. The lowest zero that is sharp, or has little loss, is the plasmon at 9.42 eV.", "Up to 8 eV, the mean ε₂ of the transitions between bands has a local peak of 12 at 2.8 eV. For light polarised along c, the ε₂ of the transitions between bands is already over 1 at 0.3 eV, the lowest energy that is looked at, so no onset is given. A clear window, in which it stays under 1 just above the plasmon, is looked for only where the plasmon lies under 5 eV.", "At 633 nm, by axis, ε is 9.2 + 7.2i across c and −3.8 + 3.5i along c. Depending on the polarisation, it reflects 32% across c and 58% along c, a contrast of 26 points.", "Between 0.5 and 5 eV, a small sphere of it in water absorbs with its most prominent peak at 4.07 eV, where its cross-section for each volume is 61 μm² per μm³ and ε is −0.24 + 3.8i for the polarisation that absorbs most. The sphere's plasmon needs ε₁ near −3.5 and a small ε₂.", "From 1.33 eV to 1.98 eV the crystal is hyperbolic: ε₁ is negative for one polarisation and positive for another, and in both larger in size than ε₂. The loss matters least at 1.84 eV, where ε is 8.4 + 6.2i across c and −5.6 + 3.7i along c. Its lower end is set by the positive ε₁, and just beyond it ε is 5.2 + 5.2i across c. Its upper end is set by the negative ε₁, and just beyond it ε is −3.4 + 3.5i along c.", "The remaining notes are on the crystal's structure and ground state.", "The magnetic order is undecided, since the lowest states are too close to rank with confidence. Only some starts reach its moments, and DFT often gives such a metal moments that the real one lacks, so this one's may not be real."]}, "run_times": {"this_property": ["r²SCAN single point with independent-particle optics (10 atoms, 400 k-points, 200-point k-mesh for the optics, 157 bands, k·p interpolation between the k-points, spin-polarised): 72 s on 16 vCPUs (AMD EPYC)."]}}